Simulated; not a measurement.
{"formula": "YMnO3", "space_group": "P6_3cm", "property": "the gap in a hybrid made for molecules, with unscreened exchange at long range", "method": {"name": "a long-range corrected hybrid, starting from the crystal as relaxed in r²SCAN+U (U = 1.7 eV on Mn)", "program": "dft", "settings": {"hybrid": "LC-wPBE"}, "run_in": "LC-ωPBE", "as_run": ["The DFT code calculated the crystal as relaxed in r²SCAN+U, with no atom moved and in its magnetic order, in LC-ωPBE, which has no exact exchange at short range and 100% at long range, on PBE."], "in_general": "CAM-B3LYP (Yanai et al., 2004) and LC-ωPBE (Vydrov and Scuseria, 2006) lack a crystal's screening. Spin–orbit coupling and zero-point motion are left out. Allowing for those, in our tests CAM-B3LYP's gaps were 1 to 3 eV too wide in semiconductors and main-group oxides, and LC-ωPBE's 4 to 5, reaching 5 and 7 with partly filled d shells. CAM-B3LYP was within about 1 eV in alkali halides and alkaline-earth fluorides. The DFT code gives the levels and the moments. Our own scripts find the band edges, taking levels between the k-mesh's points from a like hybrid of shorter range."}, "notes": ["The DFT code calculated the crystal as relaxed in r²SCAN+U, with no atom moved and in its magnetic order, in LC-ωPBE, which has no exact exchange at short range and 100% at long range, on PBE."], "structure": {"cell": {"a": 6.138, "c": 11.446}, "sites": [["Y", "2a", 0, 0, 0], ["Y", "4b", "1/3", "2/3", 0.044], ["Mn", "6c", 0.3338, 0, 0.2753], ["O", "2a", 0, 0, 0.2986], ["O", "4b", "1/3", "2/3", 0.2561], ["O", "6c", 0.3066, 0, 0.1122], ["O", "6c", 0.3596, 0, 0.4383]], "relaxed_in": "r²SCAN+U (U = 1.7 eV on Mn)", "starting_structure": "a measured one from the Crystallography Open Database"}, "values": {"band_gap_by_LC-ωPBE_in_eV": 7.99}, "notes_on_the_results": {"notes": ["Band gap (LC-ωPBE): 7.99 eV, direct, at Γ. Both edges belong to the majority spin. r²SCAN+U's own gap is 1.30 eV, and direct.", "Moments in LC-ωPBE: Mn 3.22 (3.25 before) μB, with a net moment of 1.33 μB per formula unit."], "on_the_method": {"caveats": ["Its ground state is ferrimagnetic by opposed spins, unequal in size or number, on sites that are all alike in the starting structure."]}}, "run_times": {"this_calculation": ["LC-ωPBE single point (30 atoms, 24 k-points, spin-polarised): 4.2 min on 16 vCPUs (AMD EPYC).", "The DFT code, double-range-separated hybrid single point with band energies (30 atoms, 24 k-points, bands at 2 k-points, spin-polarised): 6.8 min on 16 vCPUs (AMD EPYC).", "Together these used 2.9 vCPU-hours."]}}